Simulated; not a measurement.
{"formula": "Sc3MnC4", "space_group": "Immm", "property": "orbital make-up of the electronic states", "method": {"name": "r²SCAN, with Löwdin's projections of the states", "program": "our DFT code", "known_error": "In our tests on 61 crystals, our DFT code and VASP agreed within 0.05 eV on a centre and 1 point on a share nine times in ten, but another choice of orbitals often changes a share by 10 to 60% of itself, and typically moves a centre by 0.1 eV, or by 0.3 for an early metal's d and 0.7 for a metal's p."}, "notes": ["Our DFT code projects the states on free atoms' orbitals, made orthogonal by Löwdin's method, and our own script averages over energy, so counts and shares are approximate.", "A shell's centre is the mean energy of the middle 80% of its filled states, over all its element's atoms, and its marks are the means around their 10% and 90% points. Its count includes its share of the bonds, so a formally empty shell has one too.", "Energies are from the Fermi level, and states are counted down to −12 eV, or −17 for Sc 3d and C 2p. A shell may have gaps between its marks, so its centre is a mean and needn't be a level. Weight in a distant band can pull a mark far out, and the centre too.", "Densities of states are of both spins, and are converged to about 5%, except beside narrow peaks and in dips. Those at the Fermi level are averaged over about 0.1 eV, so beside a steep edge they take in its tail.", "The rest of the states lies in shells that aren't named, such as most elements' outer s, or in no orbital, as between the atoms. Most metals' empty p shells aren't projected on, so their neighbours' counts and shares take in part of that weight.", "The d shell of Sc is wide enough to take in part of the neighbours' states, so its weight in the filled states and at the Fermi level can be too high.", "The remaining notes are on the crystal's structure and ground state.", "r²SCAN can give a metal moments that are too large, or that the real one lacks, and can choose the wrong order."], "structure": {"cell": {"a": 3.437, "b": 4.413, "c": 12.042}, "sites": [["Sc", "2a", 0, 0, 0], ["Sc", "4j", 0.5, 0, 0.3096], ["Mn", "2c", 0.5, 0.5, 0], ["C", "8l", 0, 0.3346, 0.3749]], "relaxed_in": "r²SCAN", "starting_structure": "a calculated one, made by putting other elements into a structure from the Materials Project or the Crystallography Open Database and relaxing it with the learned potential PET-OMat"}, "values": {"filled_shells": {"Sc 3d": {"electrons_per_atom": 1.8, "centre_eV": -2.85, "lower_mark_eV": -8.8, "upper_mark_eV": -0.5}, "Mn 3d": {"electrons_per_atom": 5.6, "centre_eV": -2.63, "lower_mark_eV": -5.2, "upper_mark_eV": -0.7}, "C 2p": {"electrons_per_atom": 3.4, "centre_eV": -4.25, "lower_mark_eV": -8.8, "upper_mark_eV": -1.1}}, "states_at_the_fermi_level_per_eV_per_atom": 0.25, "mean_states_per_eV_per_atom_in_ranges_from_the_fermi_level": {"−1.5 to 0 eV": 0.47, "−0.3 to 0 eV": 0.33, "0 to 0.3 eV": 0.24, "0 to 1.5 eV": 0.34}, "shares_at_the_fermi_level_percent": {"Sc 3d": 37, "C 2p": 31, "Mn 3d": 27, "the rest": 5}, "states_at_the_fermi_level_per_eV_per_atom_of_its_element": {"Sc 3d": 0.24, "Mn 3d": 0.52, "C 2p": 0.15}}, "ground_state": {"method": "r²SCAN", "program": "our DFT code", "energy_above_hull_meV_per_atom": 0, "magnetic_order": "antiferromagnetic"}, "notes_on_the_results": {"notes": ["Within 1.5 eV of the Fermi level the density of states, per eV and atom and averaged over about 0.1 eV, is highest (0.63) at the lower end of that range. Within 1.5 eV of the Fermi level it is lowest (0.13) at +0.40 eV."]}, "run_times": {"this_property": ["Our DFT code, r²SCAN single point with density of states (16 atoms, 605 k-points, 3,200-point k-mesh for the density of states, spin-polarised): 3.0 min on 16 vCPUs (AMD EPYC)."]}}